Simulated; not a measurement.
{"formula": "Ag3Ge5P6", "space_group": "I-43m", "property": "infrared spectrum", "method": {"name": "r²SCAN, from the harmonic vibrations at Γ and the Born charges", "program": "dft", "known_error": "In our tests of r²SCAN on 200 measured infrared and Raman lines of 41 crystals, half of the frequencies were within 1.6% and nine in ten within 7%, soft ones worst, but no intensity was compared with a measurement."}, "notes": ["By symmetry, the optical modes are 4A1 + 6E, seen in Raman spectra alone; 12T2, seen in both Raman and infrared spectra; and 2A2 + 9T1, seen in neither.", "Only a few kinds of bond are examined in naming a mode's motion, so it may also stretch others.", "The lines are at their harmonic, transverse frequencies. Stability away from Γ wasn't calculated. Intensities are areas, averaged over directions and for a mole of the formula as it's written. A relative one has the largest as 100, and is null where symmetry forbids the line. Only the main shares of the kinetic energy are given."], "caution": "Some of these results are doubtful; see the notes after them.", "values": {"infrared_active_lines": 12, "strongest_line_cm-1": 360, "its_intensity_km_per_mol": 1174, "total_intensity_km_per_mol": 2117, "highest_polar_longitudinal_frequency_cm-1": 389, "lines": [{"frequency_cm-1": 19, "symmetry": "T1", "relative_intensity": null, "raman_active": false, "kinetic_energy": "Ag 95%"}, {"frequency_cm-1": 56, "symmetry": "T2", "relative_intensity": 5, "raman_active": true, "kinetic_energy": "Ag 59%, Ge 30%"}, {"frequency_cm-1": 76, "symmetry": "E", "relative_intensity": null, "raman_active": true, "kinetic_energy": "Ag 86%"}, {"frequency_cm-1": 83, "symmetry": "T1", "relative_intensity": null, "raman_active": false, "kinetic_energy": "Ag 82%"}, {"frequency_cm-1": 84, "symmetry": "A2", "relative_intensity": null, "raman_active": false, "kinetic_energy": "Ge 72%, P 28%"}, {"frequency_cm-1": 99, "symmetry": "T2", "relative_intensity": 1, "raman_active": true, "kinetic_energy": "Ag 76%, Ge 16%"}, {"frequency_cm-1": 103, "symmetry": "T1", "relative_intensity": null, "raman_active": false, "kinetic_energy": "Ge 71%, P 20%"}, {"frequency_cm-1": 115, "symmetry": "T2", "relative_intensity": 1, "raman_active": true, "kinetic_energy": "Ag 49%, Ge 39%"}, {"frequency_cm-1": 123, "symmetry": "A1", "relative_intensity": null, "raman_active": true, "kinetic_energy": "Ge 59%, Ag 26%"}, {"frequency_cm-1": 126, "symmetry": "T2", "relative_intensity": 0, "raman_active": true, "kinetic_energy": "Ge 55%, Ag 29%, P 16%"}, {"frequency_cm-1": 127, "symmetry": "E", "relative_intensity": null, "raman_active": true, "kinetic_energy": "Ge 86%"}, {"frequency_cm-1": 128, "symmetry": "T2", "relative_intensity": 0, "raman_active": true, "kinetic_energy": "Ge 59%, Ag 29%"}, {"frequency_cm-1": 129, "symmetry": "T1", "relative_intensity": null, "raman_active": false, "kinetic_energy": "Ge 71%, P 25%"}, {"frequency_cm-1": 151, "symmetry": "T1", "relative_intensity": null, "raman_active": false, "kinetic_energy": "Ge 76%, P 16%"}, {"frequency_cm-1": 157, "symmetry": "A1", "relative_intensity": null, "raman_active": true, "kinetic_energy": "Ag 72%, Ge 25%"}, {"frequency_cm-1": 158, "symmetry": "E", "relative_intensity": null, "raman_active": true, "kinetic_energy": "Ge 70%, P 20%"}, {"frequency_cm-1": 172, "symmetry": "T2", "relative_intensity": 0, "raman_active": true, "kinetic_energy": "Ge 74%, P 19%"}, {"frequency_cm-1": 190, "symmetry": "T2", "relative_intensity": 0, "raman_active": true, "kinetic_energy": "Ge 71%, P 20%"}, {"frequency_cm-1": 290, "symmetry": "T1", "relative_intensity": null, "raman_active": false, "kinetic_energy": "P 86%", "motion": "stretches Ge–P"}, {"frequency_cm-1": 297, "symmetry": "T2", "relative_intensity": 9, "raman_active": true, "kinetic_energy": "P 86%", "motion": "stretches Ge–P"}, {"frequency_cm-1": 309, "symmetry": "T2", "relative_intensity": 28, "raman_active": true, "kinetic_energy": "P 78%, Ge 22%", "motion": "stretches Ge–P"}, {"frequency_cm-1": 313, "symmetry": "A1", "relative_intensity": null, "raman_active": true, "kinetic_energy": "P 98%"}, {"frequency_cm-1": 316, "symmetry": "T1", "relative_intensity": null, "raman_active": false, "kinetic_energy": "P 94%", "motion": "stretches Ge–P"}, {"frequency_cm-1": 326, "symmetry": "E", "relative_intensity": null, "raman_active": true, "kinetic_energy": "P 87%", "motion": "stretches Ge–P"}, {"frequency_cm-1": 345, "symmetry": "E", "relative_intensity": null, "raman_active": true, "kinetic_energy": "P 84%, Ge 15%", "motion": "stretches Ge–P"}, {"frequency_cm-1": 356, "symmetry": "A2", "relative_intensity": null, "raman_active": false, "kinetic_energy": "P 72%, Ge 28%", "motion": "stretches Ge–P"}, {"frequency_cm-1": 357, "symmetry": "A1", "relative_intensity": null, "raman_active": true, "kinetic_energy": "P 85%", "motion": "stretches Ge–P"}, {"frequency_cm-1": 360, "symmetry": "T2", "relative_intensity": 100, "raman_active": true, "kinetic_energy": "P 65%, Ge 34%", "motion": "stretches Ge–P"}, {"frequency_cm-1": 364, "symmetry": "E", "relative_intensity": null, "raman_active": true, "kinetic_energy": "P 92%", "motion": "stretches Ge–P"}, {"frequency_cm-1": 369, "symmetry": "T1", "relative_intensity": null, "raman_active": false, "kinetic_energy": "P 74%, Ge 26%", "motion": "stretches Ge–P"}, {"frequency_cm-1": 371, "symmetry": "T2", "relative_intensity": 14, "raman_active": true, "kinetic_energy": "P 75%, Ge 25%", "motion": "stretches Ge–P"}, {"frequency_cm-1": 382, "symmetry": "T1", "relative_intensity": null, "raman_active": false, "kinetic_energy": "P 76%, Ge 24%", "motion": "stretches Ge–P"}, {"frequency_cm-1": 387, "symmetry": "T2", "relative_intensity": 21, "raman_active": true, "kinetic_energy": "P 78%, Ge 22%", "motion": "stretches Ge–P"}]}, "structure": {"cell": {"a": 10.358}, "sites": [["Ag", "12e", 0.1951, 0, 0], ["Ge", "8c", 0.2123, 0.2123, 0.2123], ["Ge", "12d", 0.25, 0.5, 0], ["P", "24g", 0.1284, 0.1284, 0.6391]], "relaxed_in": "r²SCAN", "starting_structure": "a measured one from the Crystallography Open Database"}, "ground_state": {"method": "r²SCAN", "program": "dft", "energy_above_hull_meV_per_atom": 0, "magnetic_order": "none"}, "notes_on_the_results": {"notes": ["The Born charges, as means over directions and each element's atoms, are 0.87 for Ag, 1.43 for Ge and −1.63 for P. A line's dipole needn't follow from the mean Born charges, since their principal values run from 0.46 to 1.14 for Ag, from 0.72 to 2.19 for Ge and from −1.97 to −1.30 for P. A flat surface's strongest phonon polariton, at which the permittivity is −1, lies at 365 cm⁻¹.", "The lowest vibration at Γ, at 19 cm⁻¹, is too near zero to tell whether the crystal would distort.", "The remaining notes are on the crystal's structure and ground state.", "At its size, the gap in r²SCAN is typically 20 to 40% too narrow, by our tests, and can be under half the real one."]}, "run_times": {"this_property": ["r²SCAN DFPT Γ-point phonons, permittivity and Born charges with their ground state (28 atoms, 5×5×5 k-mesh, further k-points of its own for the field's response): 9.4 min on 16 vCPUs (AMD EPYC)."]}}